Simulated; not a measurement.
{"formula": "C2H6K3O8P", "space_group": "P-1", "property": "band gap", "method": {"name": "HSE06, without phonons or spin–orbit coupling, but for the values that name the coupling", "program": "dft"}, "notes": ["Coordinates of k are in the reciprocal axes of the conventional cell."], "values": {"band_gap_eV": 6.66, "gap_type": "direct", "valence_top_at": "Γ", "conduction_bottom_at": "Γ", "least_direct_gap_eV": 6.66, "band_gap_with_spin_orbit_eV": 6.66}, "structure": {"cell": {"a": 7.179, "b": 7.369, "c": 9.238, "alpha": 86.38, "beta": 79.73, "gamma": 81.03}, "sites": [["K", "2i", 0.0545, 0.1338, 0.1643], ["K", "2i", 0.2937, 0.4645, 0.7727], ["K", "2i", 0.4179, 0.9995, 0.794], ["H", "2i", 0.0565, 0.8789, 0.4227], ["H", "2i", 0.1119, 0.6383, 0.4291], ["H", "2i", 0.227, 0.3333, 0.325], ["H", "2i", 0.3093, 0.3494, 0.0725], ["H", "2i", 0.3467, 0.2299, 0.4411], ["H", "2i", 0.4735, 0.7219, 0.9885], ["C", "2i", 0.1734, 0.7653, 0.3967], ["C", "2i", 0.3234, 0.7744, 0.4926], ["P", "2i", 0.1282, 0.6881, 0.1341], ["O", "2i", 0.0673, 0.1957, 0.8472], ["O", "2i", 0.1205, 0.4867, 0.1806], ["O", "2i", 0.2475, 0.7164, 0.983], ["O", "2i", 0.2519, 0.768, 0.2436], ["O", "2i", 0.2593, 0.7916, 0.6275], ["O", "2i", 0.2658, 0.2127, 0.3689], ["O", "2i", 0.3941, 0.2532, 0.0132], ["O", "2i", 0.4973, 0.7589, 0.4339]], "relaxed_in": "r²SCAN+rVV10", "starting_structure": "a measured one from the Crystallography Open Database"}, "ground_state": {"method": "r²SCAN+rVV10", "program": "dft", "energy_above_hull_meV_per_atom": 66, "band_gap_eV": 5.41, "magnetic_order": "none"}, "notes_on_the_results": {"notes": ["The valence bands are as high at the zone-boundary point k = (0, 0, 0.5), to within 0.01 eV.", "Spin–orbit coupling doesn't change the gap in r²SCAN on this structure, and so is taken not to change HSE06's."], "on_the_method": {"known_error": "In our tests on 19 crystals other than halides to which it gave over 6 eV, HSE06 missed the measured gap, mostly an edge of absorption, by 0.65 eV on average, and was usually too narrow."}}, "run_times": {"this_property": ["HSE06 single point with band energies (40 atoms, 12 k-points, bands at 6 k-points): 32 s on 16 vCPUs (AMD EPYC).", "r²SCAN single point, 2 runs (40 atoms): 10 s (24 k-points) and 17 s (90 k-points) on 16 vCPUs (AMD EPYC).", "r²SCAN single point with band energies, 2 runs (40 atoms, 24 k-points): 13 s (bands at 22 k-points) and 22 s (bands at 91 k-points) on 16 vCPUs (AMD EPYC).", "r²SCAN+SOC single point with band energies (40 atoms, 24 k-points, with a search for the band edges over many further k-points): 35 s on 16 vCPUs (AMD EPYC).", "Together these used 34 vCPU-minutes.", "Of these, the runs added for a study of the band edges with spin–orbit coupling (methods run: r²SCAN, r²SCAN+SOC) used 26 vCPU-minutes.", "A calculation may also rest on runs that weren't added for it."]}}